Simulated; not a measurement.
{"formula": "RbDyS2", "space_group": "R-3m", "property": "point defect", "of": {"defect": "S vacancy"}, "method": {"name": "r²SCAN+rVV10 supercell at one k-point, searched from several starting structures in PBEsol, corrected for its size, and set against HSE06's band edges", "program": "VASP 6.6.1, with our DFT code for the band edges and the permittivity, and pydefect 0.10.1 for the correction", "known_error": "Seven anion vacancies' levels were 0.6 eV from measured ones on average; formation energies were 0.5 eV off for Schottky and Frenkel pairs, nearly all in halides, and a like calculation of neutral oxygen vacancies was 0.8 eV off."}, "notes": ["Charges from +2 to 0 were calculated, in a supercell of 48 atoms whose images lie 11.3 Å apart. There, at one mean-value k-point, away from Γ, VASP relaxed six defect structures with PBEsol, and then, with r²SCAN+rVV10, the best at each charge that the defect held. A relaxation stops, often at its first step in the second functional, once it is predicted to gain under 4 meV more in the first or 8 meV in the second, and that gain is counted. One that runs out of steps may have up to 50 meV left. The size correction (after Kumagai and Oba) uses a static permittivity of 7.3 to 13.0 by axis.", "The remaining notes are on the crystal's structure and ground state.", "Dy is calculated as trivalent, with its 4f electrons held in the core, so their moment and levels are left out. Its PAW file is pslibrary's, regenerated with an added f projector that was set by agreement with VASP.", "The gap in r²SCAN+rVV10 is usually too narrow, but the 4f levels that are left out, above all Pr's and Tb's, can really lie inside a wide gap, and make the real one narrower still."], "caution": "Some of these results are doubtful; see the notes after them.", "values": {"host_band_gap_eV": 3.19, "stable_charges": [2, 1, 0], "further_charges_may_be_stable": true, "transition_levels": [{"charges": "+2/+1", "above_valence_band_eV": 1.77, "below_conduction_band_eV": 1.43}, {"charges": "+1/0", "above_valence_band_eV": 2.84, "below_conduction_band_eV": 0.36}], "formation_energy_with_fermi_level_at_valence_band_top_eV": {"+2": -3.26, "+1": -1.49, "0": 1.35}, "formation_energy_with_fermi_level_in_mid_gap_eV": -0.06, "growth_for_these_energies": {"favours_the_defect": "most", "chemical_potentials_from_elements_at_0_K_eV": {"S": -4.07}, "in_equilibrium_with": ["elemental Rb", "solid DyS from the Materials Project"]}, "opposite_growth": {"chemical_potentials_from_elements_at_0_K_eV": {"S": -0.01}, "in_equilibrium_with": ["solid DyS₂ (structure by analogy)", "solid Rb₂S₅ from the Materials Project"], "adds_to_formation_energy_eV": 4.05}, "unpaired_electrons": {"+2": 0, "+1": 1, "0": 0}, "capture_of_a_carrier": {"charge_before": 1, "captures": "hole", "zero_phonon_line_eV": 1.77, "relaxation_energy_eV": 0.7, "mean_phonon_energy_meV": 21, "huang_rhys_factor": 33.0, "classical_barrier_to_nonradiative_capture_eV": 0.41, "emission_peak_if_radiative_eV": 1.07, "emission_width_at_300_K_eV": 0.46}}, "structure": {"cell": {"a": 4.036, "c": 22.828}, "sites": [["Rb", "3a", 0, 0, 0], ["Dy", "3b", 0, 0, 0.5], ["S", "6c", 0, 0, 0.2312]], "relaxed_in": "r²SCAN+rVV10", "starting_structure": "a measured one from the Crystallography Open Database"}, "ground_state": {"method": "r²SCAN+rVV10", "program": "our DFT code", "energy_above_hull_meV_per_atom": 0, "magnetic_order_without_4f_moments": "none"}, "notes_on_the_results": {"notes": ["Aligned by the mean electrostatic potential, HSE06's valence-band top lies 0.36 eV below r²SCAN+rVV10's, and its conduction-band bottom 0.23 eV above r²SCAN+rVV10's, whose gap is 2.61 eV with the supercell's settings. The 4f electrons of Dy are held in the core, so any band edge, level or trapping that they would bring is left out. Unless it is said below, a deep level stays put while those edges move, so its depth changes by that edge's shift.", "At a charge of +2, its 3 nearest Dy (at first 2.76 Å away) move about 0.3 Å outwards, and its 3 nearest Rb (at first 3.30 Å away) move about 0.1 Å outwards. At a charge of +1, with one unpaired electron and 61% of the atoms' spin on three Dy, its 3 nearest Dy (at first 2.76 Å away) move about 0.1 Å outwards, and its 3 nearest Rb (at first 3.30 Å away) move by under 0.05 Å on average. At a charge of 0, its 3 nearest Dy (at first 2.76 Å away) move by under 0.05 Å on average, and its 3 nearest Rb (at first 3.30 Å away) move about 0.05 Å inwards.", "At a charge of +1 the defect can capture a hole from the valence-band top, which frees 1.77 eV. The atoms then move, by 4.5 amu^½ Å in mass-weighted distance, and give 0.70 eV to phonons, so the emission peaks at 1.07 eV. Of that relaxation, 0.22 eV is the correction for the cell's size, mostly for the ions' polarisation beyond it. The motion and its forces are only those within the cell. By the forces that set off that motion, the phonons' mean energy is 21 meV, and so the Huang–Rhys factor is 33. That makes the band 0.29 eV wide at half its height in the cold, and 0.46 eV at 300 K. The two states' parabolas cross 0.41 eV up, which is the classical barrier to capture without light. Any error in HSE06's gap passes into these energies. Stiff modes rule the phonons' mean energy, so the Huang–Rhys factor is a lower bound. In our tests in GaN, this method's emission peaks were 0.15 to 0.9 eV too low.", "No run was made at a negative charge, since the search stops where PBEsol shows no level of the defect's own for more electrons, so such a state isn't ruled out.", "With the Fermi level less than 1.63 eV above the valence-band top its energy is below zero, so it would form until it had pushed the Fermi level back.", "HSE06 often makes so wide a gap too narrow, by a few tenths of an eV or, in the widest, by over 2 eV, so levels may lie further from one edge or both than is given, and one just inside the true gap may be missed. The edges' error also passes into the formation energies of charged states, and of those with a shallow or localised carrier."]}, "run_times": {"this_property": ["Our DFT code, r²SCAN single point, 2 runs (4 atoms): 5 s (100 k-points) and 6 s (432 k-points) on 4 vCPUs (AMD EPYC).", "Our DFT code, r²SCAN single point with band energies, 3 runs (4 atoms): from 5 s (100 k-points, bands at 8 k-points) to 6 s (196 k-points, bands at 4 k-points) on 4 vCPUs (AMD EPYC), summing to 17 s.", "Our DFT code, HSE06 single point (4 atoms, 100 k-points): 11 s on 16 vCPUs (AMD EPYC).", "Our DFT code, r²SCAN DFPT Γ-point phonons, permittivity and Born charges with their ground state (4 atoms, 100 k-points, 240-point k-mesh for the field's response in a reduced basis, 1,400-point k-mesh for the sum of the electric susceptibility): 2.7 min on 4 vCPUs (AMD EPYC).", "pydefect, finite-size charge corrections, 8 runs: 2 to 3 s each on 4 vCPUs (AMD EPYC), summing to 17 s.", "Its runs, timed or not, include those on the perfect crystal, and any on an element, but not those behind its hull of competing phases."]}}